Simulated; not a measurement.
{"formula": "CaYRhPd", "space_group": "P4mm", "property": "optical response and colour of a metal", "method": {"name": "r²SCAN", "program": "dft", "known_error": "In our tests on 21 metals, its reflectance near 633 nm missed the measured one by 4 percentage points in the median, but by 19 to 28 in copper, TiN and AuAl₂, and in an earlier test by 38 in VN."}, "notes": ["The spectrum is that of independent particles, without local fields or spin–orbit coupling. The free electrons' damping isn't calculated, but taken as 0.1 eV. The transitions between bands are smeared by 0.1 eV, and their lifetimes, which would smooth peaks and dips, are left out.", "A reflectance is a flat surface's at normal incidence, and the colour is that of its mirror reflection in daylight. They and ε are means over polarisations. The film is free-standing and has that mean ε, and the sunlight is AM1.5G. The sphere is far smaller than the wavelength, and a value for a range is a mean over photon energy.", "The lowest plasmon is taken as the first energy at which ε₁ rises through zero with an ε₂ under 2, or under 5 if that zero is sharp. The strongest peak of energy loss can lie far higher. Over 8 eV ε₁ often grazes zero, so the plasmon can be many eV wide, and another zero could have counted. Its energy hasn't been tested against measurement."], "structure": {"cell": {"a": 3.433, "c": 7.041}, "sites": [["Ca", "1a", 0, 0, 0], ["Y", "1a", 0, 0, 0.4849], ["Rh", "1b", 0.5, 0.5, 0.2635], ["Pd", "1b", 0.5, 0.5, 0.7289]], "relaxed_in": "r²SCAN", "starting_structure": "a calculated one from the Alexandria database"}, "values": {"unscreened_plasma_energy_of_free_electrons_eV": 3.22, "least_unscreened_plasma_energy_over_polarisations_eV": 2.69, "polarisation_of_plasmon_and_onset": "along c", "lowest_plasmon_eV": 10.81, "interband_onset_eV": null, "reflectance_percent": {"450 nm": 42, "550 nm": 55, "633 nm": 65, "650 nm": 66}, "permittivity_at_633_nm": {"ε1": -8.8, "ε2": 10}, "interband_ε2": {"0.5 eV": 120, "0.75 eV": 84, "1 eV": 39, "1.25 eV": 24, "1.5 eV": 17, "2 eV": 9.7, "3 eV": 6.9, "5 eV": 7.5}, "plasmonic_quality_−ε1/ε2_at_633_nm": 0.85, "colour_CIELAB": {"L*": 80, "a*": 2, "b*": 14, "C*": 15}, "sunlight_absorbed_by_an_opaque_piece_percent": 35, "daylight_through_a_10_nm_film_percent": 42, "width_of_hyperbolic_range_eV": 0.0, "absorption_of_a_small_sphere_in_water_um2_per_um3": {"400 to 700 nm": 31, "700 to 1350 nm": 4.9}, "mean_interband_ε2_from_800_to_2500_nm": 52}, "ground_state": {"method": "r²SCAN", "program": "dft", "energy_above_hull_meV_per_atom": 41, "magnetic_order": "none"}, "notes_on_the_results": {"notes": ["The free electrons' plasma energy is 3.22 eV (2.7 across c and 4.1 along c). The plasmon is given for light polarised along c, where the crystal conducts best. That polarisation's ε₁ first rises through zero at 3.28 eV, but with an ε₂ of 5.8 that is too damped to count as a plasmon. The lowest zero that is sharp, or has little loss, is the plasmon at 10.81 eV.", "Up to 8 eV, the mean ε₂ of the transitions between bands has a local peak of 7.5 at 5.0 eV. For light polarised along c, the ε₂ of the transitions between bands is already over 1 at 0.3 eV, the lowest energy that is looked at, so no onset is given. A clear window, in which it stays under 1 just above the plasmon, is looked for only where the plasmon lies under 5 eV.", "At 633 nm, depending on the polarisation, it reflects 66% across c and 63% along c, a contrast of 2 points by the unrounded values.", "The absorption of a small sphere of it in water has no strong, clear peak between 0.5 and 5 eV. The sphere's plasmon needs ε₁ near −3.5 and a small ε₂.", "From 3.29 eV to 3.57 eV, ε₁ is negative for one polarisation and positive for another, and that is the widest of several such stretches. But to count as hyperbolic it has to be larger in size than ε₂ in both, and no such range is 0.05 eV wide. Within that stretch it comes nearest at 3.45 eV, where ε is −0.19 + 6.7i across c and 0.19 + 5.5i along c."]}, "run_times": {"this_property": ["r²SCAN single point with independent-particle optics (4 atoms, 726 k-points, 363-point k-mesh for the optics, 74 bands, k·p interpolation between the k-points): 34 s on 4 vCPUs (AMD EPYC)."]}}